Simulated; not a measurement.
{"formula": "NiPtCu", "space_group": "P4/nmm", "property": "magnetic moments under pressure", "method": {"name": "r²SCAN, from cells of slightly less and more volume with the shape and atoms relaxed, at 0 K", "program": "dft", "known_error": "In our tests of r²SCAN on three strongly magnetic metals, the net moment's fall with pressure was within 12% of the measured one in two of them, but three times too small in YFe₂, and in 29 crystals whose d ln m/d ln V was 1 or more, another meta-GGA found no magnetic order in half, and typically differed by a factor of two in the rest."}, "notes": ["The values leave out spin–orbit coupling.", "The remaining notes are on the crystal's structure and ground state.", "r²SCAN can give a metal moments that are too large, or that the real one lacks, and can choose the wrong order."], "caution": "The crystal's structure or ground state is in some doubt; see the notes after the results.", "values": {"log_moment_slope_with_log_volume": 1.05, "hydrostatic_bulk_modulus_GPa": 205}, "structure": {"origin_choice": 2, "cell": {"a": 2.712, "c": 10.23}, "sites": [["Ni", "2c", 0.25, 0.25, 0.0725], ["Pt", "2c", 0.25, 0.25, 0.7548], ["Cu", "2c", 0.25, 0.25, 0.4223]], "relaxed_in": "r²SCAN", "starting_structure": "a calculated one from the Alexandria database"}, "ground_state": {"method": "r²SCAN", "program": "dft", "energy_above_hull_meV_per_atom": 44, "magnetic_order": "ferromagnetic", "kind_of_order_is_decided_in_this_method": false}, "notes_on_the_results": {"notes": ["With 2% less and more volume (steps of 0.02 in ln V), and the shape and atoms relaxed, in the same magnetic order, the pressure changes by +4.30 and −3.89 GPa, which is a bulk modulus of 205 GPa. Each 1% of volume changes a by 0.17% and c by 0.66%.", "The integral of the spin density's size, which is 0.38 μB per atom, changes by −2.08% when squeezed and by +2.12% when stretched, so d ln m/d ln V is 1.05. The net moment changes by −0.017 and +0.018 μB per formula unit.", "The remaining notes are on the crystal's structure and ground state.", "The magnetic order is undecided, since the lowest states are too close to rank with confidence."]}, "run_times": {"this_property": ["r²SCAN relaxation in a fixed cell, 7 runs (6 atoms, 1,176 k-points, spin-polarised): from 12 s (1 step) to 21 s (4 steps) on 16 vCPUs (AMD EPYC), summing to 1.9 min."]}}